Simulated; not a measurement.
{"formula": "CaIn2Te4", "space_group": "I422", "property": "band gap", "method": {"name": "HSE06, without phonons or spin–orbit coupling, but for the values that name the coupling", "program": "dft", "known_error": "In our tests on 150 semiconductors to which it gave 1 to 4 eV, HSE06 missed the measured gap by 0.3 eV on average, and was up to about 1 eV too narrow in ionic ones."}, "notes": ["The change that spin–orbit coupling makes to the gap is from HSE06 made self-consistent with it.", "In our tests on 16 gaps under 4 eV, HSE06 with the coupling was 0.2 eV narrower than measured on average, and it can be 1 eV narrower in an ionic crystal.", "Coordinates of k are in the reciprocal axes of the conventional cell."], "values": {"band_gap_eV": 1.37, "gap_type": "indirect", "valence_top_at": "Γ", "conduction_bottom_at": "zone-boundary point k = (1, 0, 0)", "least_direct_gap_eV": 1.65, "least_direct_gap_at": "zone-boundary point k = (1, 0, 0)", "band_gap_with_spin_orbit_eV": 1.19, "least_direct_gap_with_spin_orbit_eV": 1.62}, "structure": {"cell": {"a": 8.174, "c": 7.059}, "sites": [["Ca", "2a", 0, 0, 0], ["In", "4c", 0, 0.5, 0], ["Te", "8j", 0.3109, 0.8109, 0.25]], "relaxed_in": "r²SCAN+rVV10", "starting_structure": "a calculated one from the Materials Project"}, "ground_state": {"method": "r²SCAN+rVV10", "program": "dft", "energy_above_hull_meV_per_atom": 65, "band_gap_eV": 1.0, "band_gap_with_spin_orbit_eV": 0.85, "magnetic_order": "none"}, "notes_on_the_results": {"notes": ["The remaining notes are on the crystal's structure and ground state.", "Another structure of this formula, one built by analogy with a form of SrIn₂Te₄, in space group Cccm, lies 31 meV per atom below the crystal."]}, "run_times": {"this_property": ["HSE06 single point with band energies, 2 runs (7 atoms): 13 s (3×3×3 k-mesh, bands at 2 k-points) and 24 s (4×4×4 k-mesh, bands at 5 k-points) on 16 vCPUs (AMD EPYC).", "HSE06+SOC single point with band energies (7 atoms, 3×3×3 k-mesh, bands at 2 k-points): 1.7 min on 16 vCPUs (AMD EPYC).", "Together these used 38 vCPU-minutes."]}}